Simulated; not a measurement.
{"formula": "FeGa", "space_group": "R-3m", "property": "plasma frequency and Fermi velocity", "method": {"name": "r²SCAN", "program": "The DFT code and BoltzTraP2 26.3.1", "known_error": "In our tests on 28 metals, its plasma frequencies missed the measured ones by 13% in the median and were mostly too high, most of all in the magnets Fe and FeSn, at 1.7 and 2.6 times the measured."}, "notes": ["BoltzTraP2 interpolated the bands from 1313 irreducible k-points. The sums over the Fermi surface are at 300 K, without spin–orbit coupling. The plasma frequency is Drude's, unscreened. All electrons are taken to have one mean free path λ, which isn't calculated. Correlations that make electrons heavier are left out.", "These are the figures of the magnetic order that is given, and can change much with that order.", "The remaining notes are on the crystal's structure and ground state.", "r²SCAN puts the magnetic metals Cr, Fe and Co too low in energy beside many of their compounds, so one that has been made can seem unstable, most of all where that element is among its competing phases.", "r²SCAN can give a metal moments that are too large, or that the real one lacks, and can choose the wrong order."], "values": {"plasma_frequency_eV": 3.51, "rms_fermi_velocity_1e5_m_per_s": 3.62, "resistivity_times_mean_free_path_1e-16_ohm_m2": 21.3, "lowest_plasma_frequency_eV": 3.5, "highest_plasma_frequency_eV": 3.54, "resistivity_times_mean_free_path_along_best_axis_1e-16_ohm_m2": 20.0, "resistivity_times_mean_free_path_along_worst_axis_1e-16_ohm_m2": 22.1, "spin_polarisation_of_current_percent": 73}, "structure": {"cell": {"a": 12.464, "c": 7.7}, "sites": [["Fe", "3a", 0, 0, 0], ["Fe", "18h", 0.0731, 0.9269, 0.251], ["Fe", "18h", 0.1153, 0.8847, 0.5819], ["Ga", "3b", 0, 0, 0.5], ["Ga", "18f", 0.3873, 0, 0], ["Ga", "18h", 0.1163, 0.8837, 0.9256]], "relaxed_in": "r²SCAN", "starting_structure": "a measured one from the Crystallography Open Database"}, "ground_state": {"method": "r²SCAN", "program": "dft", "energy_above_hull_meV_per_atom": 11, "magnetic_order": "ferromagnetic"}, "notes_on_the_results": {"notes": ["The plasma frequency is 3.50 eV in the ab plane and 3.54 along c, with a root mean square of 3.51.", "The resistivity times λ is 22.1 × 10⁻¹⁶ Ω m² in the ab plane and 20.0 along c, with a harmonic mean of 21.3.", "The mean plasma frequency is 3.26 eV for the majority spin and 1.30 eV for the minority spin, which add in squares. In these sums the two spins have 0.08 and 0.40 states per eV and atom, with root-mean-square velocities of 8.23 and 1.47 × 10⁵ m/s. With one relaxation time, the current's spin polarisation is 73%, in favour of the majority spin."]}, "run_times": {"this_property": ["r²SCAN single point with band energies, 19 runs (26 atoms, 256 k-points, spin-polarised): from 46 s (bands at 32 k-points) to 1.9 min (bands at 219 k-points) on 16 vCPUs (AMD EPYC), summing to 29 min.", "BoltzTraP2, band interpolation and Boltzmann transport, 5 runs (26 atoms): from 8 s (20 bands, 32 irreducible k-points) to 34 s (20 bands, 1,313 irreducible k-points) on 4 vCPUs (AMD EPYC), summing to 87 s.", "Together these used 7.9 vCPU-hours."]}}